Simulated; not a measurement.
{"formula": "CuAu3Zn2", "space_group": "Cmmm", "property": "plasma frequency and Fermi velocity", "method": {"name": "r²SCAN", "program": "The DFT code and BoltzTraP2 26.3.1", "known_error": "In our tests on 28 metals, its plasma frequencies missed the measured ones by 13% in the median and were mostly too high, most of all in the magnets Fe and FeSn, at 1.7 and 2.6 times the measured."}, "notes": ["BoltzTraP2 interpolated the bands from 3531 irreducible k-points. The sums over the Fermi surface are at 300 K, without spin–orbit coupling. The plasma frequency is Drude's, unscreened. All electrons are taken to have one mean free path λ, which isn't calculated. Correlations that make electrons heavier are left out."], "structure": {"cell": {"a": 4.425, "b": 13.269, "c": 6.216}, "sites": [["Cu", "4i", 0, 0.1674, 0], ["Au", "4k", 0, 0, 0.2474], ["Au", "8n", 0, 0.3324, 0.2477], ["Zn", "2b", 0.5, 0, 0], ["Zn", "2c", 0.5, 0, 0.5], ["Zn", "4j", 0, 0.1659, 0.5]], "relaxed_in": "r²SCAN", "starting_structure": "a calculated one from the Alexandria database"}, "values": {"plasma_frequency_eV": 8.6, "rms_fermi_velocity_1e5_m_per_s": 12.9, "resistivity_times_mean_free_path_1e-16_ohm_m2": 8.8, "lowest_plasma_frequency_eV": 8.52, "highest_plasma_frequency_eV": 8.66, "resistivity_times_mean_free_path_along_best_axis_1e-16_ohm_m2": 8.61, "resistivity_times_mean_free_path_along_worst_axis_1e-16_ohm_m2": 9.04}, "ground_state": {"method": "r²SCAN", "program": "dft", "energy_above_hull_meV_per_atom": 6, "magnetic_order": "none"}, "notes_on_the_results": {"notes": ["The plasma frequency is 8.66 eV along a, 8.61 along c and 8.52 along b, with a root mean square of 8.60. On their own k-mesh, these sums have 0.26 states per eV and atom at the Fermi level.", "The resistivity times λ is 8.61 × 10⁻¹⁶ Ω m² along a, 8.77 along c and 9.04 along b, with a harmonic mean of 8.80."]}, "run_times": {"this_property": ["r²SCAN single point with band energies, 13 runs (12 atoms, 270 k-points): from 13 s (bands at 83 k-points) to 38 s (bands at 320 k-points) on 16 vCPUs, summing to 6.0 min.", "BoltzTraP2, band interpolation and Boltzmann transport, 4 runs (12 atoms, 8 bands): from 17 s (83 irreducible k-points) to 21 s (1,296 irreducible k-points) on 4 vCPUs (AMD EPYC), summing to 73 s.", "BoltzTraP2, band interpolation and Boltzmann transport (12 atoms, 8 bands, 3,531 irreducible k-points): 49 s on 32 vCPUs (AMD EPYC).", "Together these used 2.1 vCPU-hours."]}}